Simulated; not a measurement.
{"formula": "AgGaGeSe4", "space_group": "I-4", "property": "relaxed structure and formation energy", "method": {"name": "r²SCAN+rVV10", "program": "dft", "known_error": "On compounds with a large volume per atom in our tests, it missed measured formation enthalpies by 0.06 eV per atom and volumes by 1.7% on average. Its competing phases and elements may have used any of our builds. Put on one zero, their energies agreed within 0.13 meV per atom in nine of ten, but about one magnetic run in fifty ended in another state."}, "notes": ["A learned potential took the relaxation's first steps, and DFT finished it. No distortion of lower symmetry was looked for, except any that an order of spins or orbitals brings, so the crystal may be unstable against one.", "The hull is built from a list of measured and predicted phases of these elements, in the same method. Most of those were relaxed by a learned potential and then loosely by DFT, which in a few left the potential's cell as it was.", "In our tests the cohesive energies of 22 transition metals missed by 0.4 eV per atom on average, and a compound carries its elements' errors in proportion.", "r²SCAN+rVV10 puts Cu's and Ag's filled d levels too high, so such a compound's gap is typically 0.6 to 1.1 eV too narrow, and can close."], "values": {"formation_energy_eV_per_atom": -0.429, "energy_above_hull_meV_per_atom": 8, "cohesive_energy_eV_per_atom": 3.44, "band_gap_eV": 1.65, "gap_is_direct": false, "least_direct_gap_eV": 1.7, "density_g_per_cm3": 5.29, "volume_Å3_per_atom": 25.37, "magnetic_order": "none", "dimensions_of_bonding": 3, "is_polar": false, "nearest_neighbours_Å": {"Ge–Se": 2.38, "Ga–Se": 2.41, "Ag–Se": 2.63}, "neighbours": {"Ag": "4 Se at 2.63 Å [AgSe₄ tetrahedron, angles 107 to 115°]", "Ga": "4 Se at 2.41 Å [GaSe₄ tetrahedron]", "Ge": "4 Se at 2.38 Å [GeSe₄ tetrahedron, angles 103 to 122°]", "Se": "1 Ge at 2.38 Å, 1 Ga at 2.41 Å and 1 Ag at 2.63 Å"}, "shortest_distances_of_other_pairs_Å": {"Ag–Ge": 3.9, "Ga–Ge": 3.9}, "lowest_mixture_of_other_formulas": [{"formula": "AgGaSe2", "space_group": "I-42d", "share_of_atoms": 0.571, "formation_energy_eV_per_atom": -0.515, "structure_is_from": "the Materials Project"}, {"formula": "GeSe2", "space_group": "I-42d", "share_of_atoms": 0.429, "formation_energy_eV_per_atom": -0.301, "structure_is_from": "the Materials Project"}], "energy_above_that_mixture_meV_per_atom": -6}, "measured": ["Measured on AgGaGeSe4 (tetragonal): band gap 2.27 eV.", "Measured on Ag0.5Ga0.5Ge0.5Se2 (alloy, I-42d): band gap 1.85 eV (optical absorption).", "Measured on Ag0.5Ga0.5Ge0.5Se2 (alloy, I-42d): band gap 2.01 eV (UV-Vis diffuse reflectance).", "Measured on Ag0.5Ga0.5Ge0.5Se2 (alloy, I-42d): band gap 1.86 eV.", "Measured on AgGaGeSe4 (tetragonal, I-42d): density 5.389 g/cm³ (calculated from X-ray cell)."], "structure": {"cell": {"a": 5.887, "c": 10.25}, "sites": [["Ag", "2a", 0, 0, 0], ["Ga", "2b", 0, 0, 0.5], ["Ge", "2c", 0, 0.5, 0.25], ["Se", "8g", 0.2343, 0.2349, 0.3615]], "relaxed_in": "r²SCAN+rVV10", "before_relaxation": {"source": "a calculated one from the Alexandria database", "space_group": "I-4", "cell": {"a": 5.992, "c": 10.493}, "sites": [["Ag", "2a", 0, 0, 0], ["Ga", "2b", 0, 0, 0.5], ["Ge", "2c", 0, 0.5, 0.25], ["Se", "8g", 0.2325, 0.2375, 0.3628]]}}, "notes_on_the_results": {"notes": ["Through its 4 Se, Ag shares corners with 4 Ga and 4 Ge. Through its 4 Se, Ga shares corners with 4 Ag and 4 Ge. Through its 4 Se, Ge shares corners with 4 Ag and 4 Ga.", "The formation energy is relative to fcc Ag, α-Ga, diamond Ge and trigonal Se.", "The crystal lies 8 meV per atom above another structure of this formula, one from our own calculations in space group I-4 too but with its atoms arranged differently. That structure has a formation energy of −0.438 eV per atom and 24.8 Å³ per atom, and is listed with 7 atoms in its primitive cell. On its own mesh of k-points, that structure's gap is 1.7 eV in r²SCAN+rVV10.", "The relaxed crystal is itself among the listed phases, one from Alexandria.", "No moments survive from a start with parallel spins.", "The band gap is indirect, from a point near k = (0.63, 0.11, 0) to Γ. The least direct gap lies at Γ. Here k is in the reciprocal axes of the conventional cell."]}, "run_times": {"relaxation_and_ground_state": ["The learned potential PET-MAD, first guess at the structure, which DFT may not use (7 atoms): 11 s on 4 vCPUs (AMD EPYC).", "r²SCAN+rVV10 single point, 2 runs (7 atoms): 17 s (4×4×4 k-mesh, spin-polarised) and 19 s (245 k-points) on 4 vCPUs (AMD EPYC).", "r²SCAN+rVV10 relaxation (7 atoms, 4×4×4 k-mesh, 6 steps): 19 s on 4 vCPUs (AMD EPYC).", "r²SCAN+rVV10 single point with band energies, 3 runs (7 atoms, 4×4×4 k-mesh): from 10 s (bands at 13 k-points) to 18 s (bands at 63 k-points) on 4 vCPUs (AMD EPYC), summing to 38 s.", "Together these used 6.9 vCPU-minutes."]}}